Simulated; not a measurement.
{"formula": "VB4O7", "space_group": "Cmcm", "property": "band gap", "method": {"name": "HSE06, without phonons or spin–orbit coupling", "program": "dft", "known_error": "In our tests on seven magnetic oxides of Ti or V, HSE06's gap was 0.9 to 2.2 eV wider than the measured one."}, "notes": ["Whether the gap is direct is judged in the zone of the magnetic cell, which is twice as large as the crystal's primitive cell and folds its bands.", "Excitations within a partly filled d shell can absorb light far below this gap.", "The remaining notes are on the crystal's structure and ground state.", "r²SCAN+U can choose the wrong magnetic order, or give one to a crystal that really has none."], "values": {"band_gap_eV": 3.72, "gap_type": "indirect", "least_direct_gap_eV": 3.76, "sizes_of_the_largest_moments_within_atomic_spheres_μB": {"V": 2.26}}, "structure": {"cell": {"a": 10.969, "b": 6.434, "c": 5.266}, "sites": [["V", "4c", 0, 0.2393, 0.25], ["B", "8e", 0.2056, 0, 0], ["B", "8g", 0.1174, 0.6906, 0.25], ["O", "4c", 0, 0.5801, 0.25], ["O", "8g", 0.2193, 0.5249, 0.25], ["O", "16h", 0.131, 0.1824, 0.5269]], "relaxed_in": "r²SCAN+U (U = 1 eV on V)", "starting_structure": "a calculated one from the Alexandria database"}, "ground_state": {"method": "r²SCAN+U", "program": "dft", "energy_above_hull_meV_per_atom": 45, "band_gap_eV": 2.53, "magnetic_order": "antiferromagnetic"}, "run_times": {"this_property": ["HSE06 single point with band energies (48 atoms, 24 k-points, bands at 3 k-points, spin-polarised): 1.7 min on 16 vCPUs (AMD EPYC)."]}}